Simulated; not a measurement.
{"formula": "Ba4SiI3", "space_group": "P2/c", "property": "relaxed structure and formation energy", "method": {"name": "r²SCAN+rVV10", "program": "dft"}, "notes": ["A learned potential took the relaxation's first steps, and DFT finished it. No distortion of lower symmetry was looked for, except any that an order of spins or orbitals brings, so the crystal may be unstable against one.", "The values with spin–orbit coupling rest on a further run, with no atom moved. All the others leave it out.", "The hull is built from a list of measured and predicted phases of these elements, in the same method. Most of those were relaxed by a learned potential and then loosely by DFT, which in a few left the potential's cell as it was.", "The states at the Fermi level are averaged over about 0.1 eV.", "A label such as Ba1 counts that element's sites, in the structure's order.", "The formation energy is relative to bcc Ba, diamond Si and solid I₂.", "Our list of phases has no other structure of this formula, so none was compared."], "structure": {"cell": {"a": 8.612, "b": 9.879, "c": 8.495, "beta": 109.34}, "sites": [["Ba", "4g", 0.2191, 0.1066, 0.0024], ["Ba", "4g", 0.2301, 0.3555, 0.4772], ["Si", "2e", 0, 0.1322, 0.25], ["I", "2e", 0, 0.6252, 0.25], ["I", "2f", 0.5, 0.3799, 0.25], ["I", "2f", 0.5, 0.8684, 0.25]], "relaxed_in": "r²SCAN+rVV10", "before_relaxation": {"source": "a calculated one from the Alexandria database", "space_group": "P2/c", "cell": {"a": 8.789, "b": 10.042, "c": 8.586, "beta": 109.23}, "sites": [["Ba", "4g", 0.2146, 0.1049, 0.0019], ["Ba", "4g", 0.227, 0.3504, 0.4735], ["Si", "2e", 0, 0.129, 0.25], ["I", "2e", 0, 0.6231, 0.25], ["I", "2f", 0.5, 0.381, 0.25], ["I", "2f", 0.5, 0.8693, 0.25]]}}, "values": {"formation_energy_eV_per_atom": -1.414, "energy_above_hull_meV_per_atom": 0, "cohesive_energy_eV_per_atom": 3.67, "band_gap_eV": 0.0, "states_at_fermi_level_per_eV_per_atom": 0.35, "unenhanced_sommerfeld_coefficient_mJ_per_K2_per_mol_of_atoms": 0.83, "density_g_per_cm3": 4.67, "volume_Å3_per_atom": 42.62, "magnetic_order": "none", "formation_energy_with_spin_orbit_eV_per_atom": -1.404, "band_gap_with_spin_orbit_eV": 0.0, "states_at_fermi_level_with_spin_orbit_per_eV_per_atom": 0.35, "dimensions_of_bonding": 3, "is_polar": false, "nearest_neighbours_Å": {"Ba–Si": 3.16, "Ba–I": 3.48}, "neighbours": {"Ba1": "2 Si at 3.27 and 3.32 Å and 4 I at 3.53 to 3.77 Å", "Ba2": "1 Si at 3.16 Å and 5 I at 3.48 to 3.75 Å", "Si": "6 Ba (2 at 3.16, 2 at 3.27 and 2 at 3.32 Å) [octahedron, angles 82 to 94°]", "I1": "6 Ba (2 at 3.49, 2 at 3.52 and 2 at 3.54 Å)", "I2": "6 Ba (2 at 3.49, 2 at 3.75 and 2 at 3.77 Å)", "I3": "6 Ba (2 at 3.48, 2 at 3.53 and 2 at 3.73 Å)"}, "lowest_mixture_of_other_formulas": [{"formula": "Ba5SiI4", "space_group": "I4/m", "share_of_atoms": 0.625, "formation_energy_eV_per_atom": -1.454, "structure_is_from": "Alexandria"}, {"formula": "Ba3SiI2", "space_group": "Fddd", "share_of_atoms": 0.375, "formation_energy_eV_per_atom": -1.344, "structure_is_from": "the Materials Project"}], "energy_above_that_mixture_meV_per_atom": -1}, "notes_on_the_results": {"notes": ["Through its 4 I, Ba1 shares edges with 5 Ba, and corners with 10 Ba (Ba–I–Ba 81 to 176°). Through its 5 I, Ba2 shares edges with 8 Ba, and corners with 9 Ba (Ba–I–Ba 81 to 176°). That count leaves out Si.", "No moments survive from a start with parallel spins."], "on_the_method": {"known_error": "On compounds with a large volume per atom in our tests, it missed measured formation enthalpies by 0.06 eV per atom and volumes by 1.7% on average. Its competing phases and elements may have used any of our builds. Put on one zero, their energies agreed within 0.13 meV per atom in nine of ten, but about one magnetic run in fifty ended in another state."}}, "run_times": {"relaxation_and_ground_state": ["The learned potential PET-MAD, first guess at the structure, which DFT may not use (16 atoms): 10 s on 4 vCPUs (Intel Xeon).", "r²SCAN+rVV10 single point, 3 runs (16 atoms): from 11 s (48 k-points, light settings) to 17 s (48 k-points, spin-polarised, light settings) on 16 vCPUs (Intel Xeon), summing to 44 s.", "r²SCAN+rVV10 relaxation, 2 runs (16 atoms): 42 s (60 k-points, 6 steps) and 46 s (128 k-points, 4 steps) on 16 vCPUs (Intel Xeon).", "r²SCAN+rVV10 single point with band energies (16 atoms, 72 k-points, bands at 120 k-points): 19 s on 16 vCPUs (AMD EPYC).", "r²SCAN+rVV10 single point with density of states (16 atoms, 36 k-points, 288-point k-mesh for the density of states): 20 s on 16 vCPUs (Intel Xeon).", "r²SCAN+rVV10+SOC single point with density of states (16 atoms, 36 k-points, 288-point k-mesh for the density of states): 91 s on 16 vCPUs (Intel Xeon).", "Together these used 71 vCPU-minutes."]}}